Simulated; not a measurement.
{"formula": "RbCuRhCl6", "space_group": "C2", "property": "magnetic ground state among collinear orders", "method": {"name": "r²SCAN+rVV10", "program": "dft", "known_error": "On insulators without a U in our tests, it told rightly whether a magnet has a net moment or is an antiferromagnet in 124 of 135, missed measured ordered moments by 0.4 μB on average, and gave an order to 9 of 22 that really have none. Its competing phases and elements may have used any of our builds. Put on one zero, their energies agreed within 0.13 meV per atom in nine of ten, but about one magnetic run in fifty ended in another state."}, "notes": ["The moments are spins alone, and a site's is that within a sphere whose radius is about 0.4 of its atom's shortest bond.", "A label such as Cl1 counts that element's sites, in the structure's order.", "r²SCAN binds monovalent Cu in halides too weakly against divalent Cu and the metal, by 0.3 to 0.5 eV for each Cu atom in our tests against measurement. So it makes the real CuCl, CuBr and CuI unstable, and halides with less Cu too stable.", "Without a U, the gap in r²SCAN+rVV10 of a compound with moments on an open d shell can be several times too narrow."], "caution": "Some of these results are doubtful; see the notes after them.", "structure": {"cell": {"a": 6.327, "b": 10.385, "c": 7.324, "beta": 92.15}, "sites": [["Rb", "2a", 0, 0, 0], ["Cu", "2b", 0, 0.6866, 0.5], ["Rh", "2b", 0, 0.3527, 0.5], ["Cl", "4c", 0.1319, 0.5223, 0.6861], ["Cl", "4c", 0.1576, 0.2032, 0.6995], ["Cl", "4c", 0.1897, 0.8428, 0.6634]], "relaxed_in": "r²SCAN+rVV10", "starting_structure": "a calculated one from the Alexandria database"}, "values": {"magnetic_order": "ferromagnetic", "kind_of_order_is_decided_in_this_method": false, "net_moment_μB_per_formula_unit": 1.0, "magnetisation_T": 0.048, "site_moments_μB": {"Cu": 0.59, "Rh": 0.03, "Cl1": 0.07, "Cl3": 0.08}, "list_of_orders_from_another_structure_or_filling": [{"order": "spins opposed in 2/3 of the Cu–Cu pairs at 6.15 Å and all at 7.34 Å", "energy_meV_per_magnetic_atom": -34}, {"order": "spins opposed in 2/3 of the Cu–Cu pairs at 6.15 Å and none at 7.34 Å", "energy_meV_per_magnetic_atom": -34}, {"order": "parallel spins", "energy_meV_per_magnetic_atom": 0}, {"order": "spins opposed in none of the Cu–Cu pairs at 6.15 Å and all at 7.34 Å", "energy_meV_per_magnetic_atom": 1.8}]}, "ground_state": {"method": "r²SCAN+rVV10", "program": "dft", "energy_above_hull_meV_per_atom": 54}, "notes_on_the_results": {"notes": ["By their coarse meshes of k-points, the list's energies can be several meV off.", "The crystal's relaxation began in space group P312 with 9 atoms in the primitive cell, and didn't keep that symmetry.", "The magnetic order is undecided, since the lowest states are too close to rank with confidence. One of them has opposed spins and no net moment, and the values are for another.", "This is the lowest state found from 13 collinear starts. The list's distances and energies, per Cu, are from rougher runs with fewer k-points, on the structure to which parallel spins first relaxed. With the two compared states relaxed and with the full k-points, the best other state lies 0.2 meV per Cu higher. The gap depends on the order: in r²SCAN+rVV10 and on the same k-points, another state, with opposed spins and no net moment, has a gap that is 0.07 eV wider. The list leaves out further states, from −21 up. In the list, the states at 0 and +1.8 are metals.", "Parallel spins gain 173 meV per Cu on leaving the crystal's symmetry, under which the electrons share a degenerate level's orbitals equally. That comes from filling some of those orbitals rather than others, together with the distortion, and mostly from the filling if the atoms hardly move.", "The list is from before parallel spins gained 173 meV per Cu, so its differences hold much of that gain, and aren't couplings of the spins."]}}